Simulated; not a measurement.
{"formula": "C16H20S2", "space_group": "C222_1", "property": "relaxed structure and formation energy", "method": {"name": "r²SCAN+rVV10", "program": "dft", "known_error": "On molecular and organic crystals with hydrogen in our tests, none with a Hubbard U, it put 14 formation energies 0.1 eV per atom below their measured enthalpies, and made volumes 5% too small, on average. Its competing phases and elements may have used any of our builds. Put on one zero, their energies agreed within 0.13 meV per atom in nine of ten, but about one magnetic run in fifty ended in another state."}, "notes": ["A learned potential took the relaxation's first steps, and DFT finished it. No distortion of lower symmetry was looked for, except any that an order of spins or orbitals brings, so the crystal may be unstable against one.", "The hull is built from a list of measured and predicted phases of these elements, in the same method. Most of those were relaxed by a learned potential and then loosely by DFT, which in a few left the potential's cell as it was.", "The formation energy leaves out zero-point energy, which matters with so much hydrogen.", "The cohesive energy is relative to free atoms, and not to free molecules.", "An organic compound can lie far above the hull and still keep, since its bonds change only over high barriers.", "The groups are judged by their atoms' distances, and leave out bonds to metals.", "A label such as C1 counts that element's sites, in the structure's order.", "The formation energy is relative to graphite, H₂ molecules and orthorhombic S₈.", "Our list of phases has no other structure of this formula, so none was compared."], "caution": "Some of these results are doubtful; see the notes after them.", "structure": {"cell": {"a": 7.405, "b": 9.689, "c": 18.004}, "sites": [["C", "8c", 0.0397, 0.1424, 0.3763], ["C", "8c", 0.0875, 0.0019, 0.4113], ["C", "8c", 0.1037, 0.4343, 0.9237], ["C", "8c", 0.1411, 0.0965, 0.6526], ["C", "8c", 0.1342, 0.4019, 0.8433], ["C", "8c", 0.1955, 0.4634, 0.1948], ["C", "8c", 0.2091, 0.2028, 0.3381], ["C", "8c", 0.2503, 0.018, 0.461], ["H", "8c", 0.0106, 0.213, 0.0812], ["H", "8c", 0.0278, 0.0401, 0.9416], ["H", "8c", 0.0125, 0.3617, 0.8168], ["H", "8c", 0.025, 0.1097, 0.6894], ["H", "8c", 0.0699, 0.1265, 0.1637], ["H", "8c", 0.0834, 0.3903, 0.1951], ["H", "8c", 0.1742, 0.1978, 0.6296], ["H", "8c", 0.1832, 0.2247, 0.2795], ["H", "8c", 0.2292, 0.4855, 0.2528], ["H", "8c", 0.2485, 0.2999, 0.3644], ["S", "8c", 0.1077, 0.4125, 0.5329]], "relaxed_in": "r²SCAN+rVV10", "before_relaxation": {"source": "a measured one from the Crystallography Open Database", "space_group": "C222_1", "cell": {"a": 7.496, "b": 9.896, "c": 18.149}, "sites": [["C", "8c", 0.0395, 0.1404, 0.3778], ["C", "8c", 0.0866, 0.0016, 0.4115], ["C", "8c", 0.1105, 0.4366, 0.9245], ["C", "8c", 0.1383, 0.0942, 0.6517], ["C", "8c", 0.1387, 0.4046, 0.8444], ["C", "8c", 0.1996, 0.4647, 0.1934], ["C", "8c", 0.2078, 0.1986, 0.3394], ["C", "8c", 0.2472, 0.0173, 0.4611], ["H", "8c", 0.0012, 0.2028, 0.0831], ["H", "8c", 0.017, 0.0354, 0.9398], ["H", "8c", 0.0273, 0.3686, 0.8213], ["H", "8c", 0.0364, 0.1048, 0.6859], ["H", "8c", 0.0581, 0.13, 0.1585], ["H", "8c", 0.1008, 0.3982, 0.1935], ["H", "8c", 0.1687, 0.1843, 0.6316], ["H", "8c", 0.181, 0.2183, 0.2871], ["H", "8c", 0.2328, 0.4837, 0.2451], ["H", "8c", 0.2436, 0.284, 0.3637], ["S", "8c", 0.1, 0.4149, 0.5325]]}}, "values": {"formation_energy_eV_per_atom": -0.053, "energy_above_hull_meV_per_atom": 116, "cohesive_energy_eV_per_atom": 4.69, "band_gap_eV": 1.89, "gap_is_direct": true, "least_direct_gap_eV": 1.89, "density_g_per_cm3": 1.42, "volume_Å3_per_atom": 8.5, "magnetic_order": "none", "covalent_groups_of_non_metals_per_formula_unit": {"C16H20S2": 1}, "dimensions_of_bonding": 0, "is_polar": false, "nearest_neighbours_Å": {"C–H": 1.09, "C–C": 1.35, "C–S": 1.76}, "neighbours": {"C1, C4, C6 and C7": "2 H at 1.09 to 1.10 Å (107° apart) and 2 C at 1.54 Å (C–C–C 109 to 110°)", "C2 and C5": "1 H at 1.09 Å and 3 C at 1.50 to 1.54 Å", "C3": "2 C at 1.35 and 1.50 Å (115° apart) and 1 S at 1.76 Å", "C8": "3 C (1 at 1.35, 1 at 1.45 and 1 at 1.51 Å)", "H1, H2, H3, H4, H5, H6, H7, H8, H9 and H10": "1 C at 1.09 to 1.10 Å", "S": "1 C at 1.76 Å and 1 S at 2.07 Å (C–S–S 99°)"}, "lowest_mixture_of_other_formulas": [{"formula": "CH4", "space_group": "I-43m", "share_of_atoms": 0.658, "formation_energy_eV_per_atom": -0.258, "structure_is_from": "the Materials Project"}, {"formula": "C", "share_of_atoms": 0.289}, {"formula": "S", "share_of_atoms": 0.053}], "energy_above_that_mixture_meV_per_atom": 116}, "measured": ["Measured at 123 K: a = 7.496 Å, b = 9.896 Å and c = 18.149 Å (Journal of the American Chemical Society, 2002; COD 4115386). The relaxed volume is 4.0% smaller. In the measured cell, the relaxed fractional coordinates put every atom but H within 0.07 Å of its measured place, and every H within 0.17 Å. A measured place of H is often rough, above all where it was found with X-rays, which hardly see H and put it too near the atom that it is bonded to."], "notes_on_the_results": {"notes": ["The strongest bonds, judged by their lengths, form separate C₁₆H₂₀S₂ groups, and the shortest contact between those is H–H at 2.21 Å. Between atoms other than H it is C–C at 3.51 Å.", "No moments survive from a start with parallel spins.", "The band gap is direct, at Γ.", "In our tests on crystals of molecules, so narrow a gap in r²SCAN+rVV10 was typically 25 to 40% narrower than HSE06's, which may itself be too narrow."]}, "run_times": {"relaxation_and_ground_state": ["The learned potential PET-MAD, first guess at the structure, which DFT may not use (76 atoms): 36 s on 4 vCPUs (AMD EPYC).", "r²SCAN+rVV10 single point (76 atoms, 16 k-points, spin-polarised): 20 s on 16 vCPUs (AMD EPYC).", "r²SCAN+rVV10 relaxation, 2 runs (76 atoms): 26 s (16 k-points, 10 steps) and 29 s (72 k-points, 2 steps) on 16 vCPUs (AMD EPYC).", "r²SCAN+rVV10 single point with band energies, 2 runs (76 atoms, 16 k-points): 13 s (bands at 4 k-points) and 24 s (bands at 34 k-points) on 16 vCPUs (AMD EPYC).", "Together these used 32 vCPU-minutes."]}}